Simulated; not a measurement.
{"formula": "CaAu2Ge2", "space_group": "I4/mmm", "property": "surface energy and work function", "of": {"face": "(1 0 1)", "terminations": ["Ca, with Au at 1.02 Å beneath it as cut", "Au, with Ge at 0.54 Å beneath it as cut"]}, "method": {"name": "r²SCAN on a slab", "program": "dft", "known_error": "In our r²SCAN tests, work functions were 0.2 eV too low on average and up to 0.7 (37 faces of 16 crystals), and five elements' mean surface energies within 21% of measurement; compounds' are untested."}, "notes": ["The surface stress is rough: in our test on one face of a metal, it went from 0.8 to 1.9 N/m with the mesh and the thickness.", "The cut breaks 16.0 Ca–Au (3.40 Å), 16.0 Ca–Ge (3.38 Å), 8.0 Au–Au (3.15 Å) and 8.0 Au–Ge (2.61 Å) bonds per nm², for the two new faces together.", "The slab's two sides differ, so its energy and stress are their means, and any pair of numbers is in the order of the terminations.", "The slab is bare and stoichiometric. A learned potential (PET-OMat) chose its cut and starting positions, from which r²SCAN relaxed it, with its middle held. A reconstruction may have been missed, and no other thickness was tried.", "The values leave out spin–orbit coupling."], "values": {"mean_surface_energy_J_per_m2": 0.77, "work_function_eV": [2.56, 4.82], "mean_tensile_surface_stress_averaged_over_directions_N_per_m": 1.0, "outer_atoms_move_out_from_slab_middle_A": [{"Ca": -0.49}, {"Au": -0.5}]}, "structure": {"cell": {"a": 4.456, "c": 10.295}, "sites": [["Ca", "2a", 0, 0, 0], ["Au", "4d", 0, 0.5, 0.25], ["Ge", "4e", 0, 0, 0.3818]], "relaxed_in": "r²SCAN", "starting_structure": "a measured one from the Crystallography Open Database", "slab": {"atoms": 20, "thickness_A": 16.4, "surface_cell": {"a": 4.46, "b": 6.04, "gamma": 111.7}}}, "ground_state": {"method": "r²SCAN", "program": "dft", "energy_above_hull_meV_per_atom": 40, "magnetic_order": "none"}, "notes_on_the_results": {"notes": ["Another cut of this face gives 0.72 J/m²."]}, "run_times": {"this_property": ["The learned potential PET-OMat, first guess at the structure, which DFT may not use (5 atoms): 8 s on 4 vCPUs (AMD EPYC).", "The learned potential PET-OMat, screening and relaxations of candidate slabs, 3 runs (at most 112 atoms): from 58 s (1 face) to 5.4 min (12 faces) on 16 vCPUs (AMD EPYC), summing to 7.8 min.", "r²SCAN relaxation in a fixed cell, 4 runs (cell with vacuum): from 50 s (30 atoms, 36 k-points, 5 steps) to 2.0 min (30 atoms, 45 k-points, 8 steps) on 16 vCPUs (AMD EPYC), summing to 4.9 min.", "r²SCAN single point, 6 runs: from 26 s (10 atoms, 1,040 k-points) to 78 s (30 atoms, 91 k-points, cell with vacuum) on 16 vCPUs (AMD EPYC), summing to 4.9 min.", "r²SCAN single point, 2 runs (5 atoms): 47 s (2,704 k-points) and 66 s (2,184 k-points) on 4 vCPUs (AMD EPYC).", "Together these used 4.8 vCPU-hours.", "These runs were for 4 cuts of its faces together."]}}